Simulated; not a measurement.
{"formula": "Th2Al", "space_group": "I4/mcm", "property": "optical response and colour of a metal", "method": {"name": "r²SCAN", "program": "dft", "known_error": "In our tests on 21 metals, its reflectance near 633 nm missed the measured one by 4 percentage points in the median, but by 19 to 28 in copper, TiN and AuAl₂, and in an earlier test by 38 in VN."}, "notes": ["The spectrum is that of independent particles, without local fields or spin–orbit coupling. The free electrons' damping isn't calculated, but taken as 0.1 eV. The transitions between bands are smeared by 0.1 eV, and their lifetimes, which would smooth peaks and dips, are left out.", "A reflectance is a flat surface's at normal incidence, and the colour is that of its mirror reflection in daylight. They and ε are means over polarisations. The film is free-standing and has that mean ε, and the sunlight is AM1.5G. The sphere is far smaller than the wavelength, and a value for a range is a mean over photon energy. The dip is the lowest clear local minimum from 390 to 750 nm, and its place is only rough.", "The lowest plasmon is taken as the first energy at which ε₁ rises through zero with an ε₂ under 2, or under 5 if that zero is sharp. The strongest peak of energy loss can lie far higher. Over 8 eV ε₁ often grazes zero, so the plasmon can be many eV wide, and another zero could have counted. Its energy hasn't been tested against measurement."], "values": {"unscreened_plasma_energy_of_free_electrons_eV": 3.99, "least_unscreened_plasma_energy_over_polarisations_eV": 3.53, "polarisation_of_plasmon_and_onset": "along c", "lowest_plasmon_eV": 13.52, "interband_onset_eV": null, "reflectance_percent": {"450 nm": 74, "550 nm": 73, "633 nm": 73, "650 nm": 73}, "permittivity_at_633_nm": {"ε1": -18, "ε2": 29}, "dip_in_reflectance": {"wavelength_nm": 600, "reflectance_percent": 72}, "interband_ε2": {"0.5 eV": 119, "0.75 eV": 92, "1 eV": 79, "1.25 eV": 61, "1.5 eV": 42, "2 eV": 28, "3 eV": 10, "5 eV": 5.5}, "plasmonic_quality_−ε1/ε2_at_633_nm": 0.63, "colour_CIELAB": {"L*": 89, "a*": -1, "b*": -1, "C*": 2}, "sunlight_absorbed_by_an_opaque_piece_percent": 25, "daylight_through_a_10_nm_film_percent": 14, "width_of_hyperbolic_range_eV": 0.0, "absorption_of_a_small_sphere_in_water_um2_per_um3": {"400 to 700 nm": 10, "700 to 1350 nm": 2.5}, "mean_interband_ε2_from_800_to_2500_nm": 77}, "structure": {"cell": {"a": 7.733, "c": 5.665}, "sites": [["Th", "8h", 0.1582, 0.6582, 0], ["Al", "4a", 0, 0, 0.25]], "relaxed_in": "r²SCAN", "starting_structure": "a calculated one from the Materials Project"}, "ground_state": {"method": "r²SCAN", "program": "dft", "energy_above_hull_meV_per_atom": 0, "magnetic_order": "none"}, "notes_on_the_results": {"notes": ["The free electrons' plasma energy is 3.99 eV (3.5 across c and 4.8 along c). The plasmon is given for light polarised along c, where the crystal conducts best. With the transitions between bands, the lowest plasmon lies at 13.52 eV, where that polarisation's ε₁ rises through zero and ε₂, with the free electrons' part, is 0.30.", "For light polarised along c, the ε₂ of the transitions between bands is already over 1 at 0.3 eV, the lowest energy that is looked at, so no onset is given. A clear window, in which it stays under 1 just above the plasmon, is looked for only where the plasmon lies under 5 eV.", "At 633 nm, depending on the polarisation, it reflects 70% across c and 77% along c, a contrast of 7 points.", "The absorption of a small sphere of it in water has no strong, clear peak between 0.5 and 5 eV, but rises to 93 μm² per μm³ by 5 eV. The sphere's plasmon needs ε₁ near −3.5 and a small ε₂."]}, "run_times": {"this_property": ["r²SCAN single point with independent-particle optics (6 atoms, 360 k-points, 95 empty bands): 9.4 min on 4 vCPUs (AMD EPYC)."]}}